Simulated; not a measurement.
{"material": "amorphous SiO₂/largely crystalline HfO₂ with an oxide layer of Nb, at 3.6×10¹⁴ cations/cm²", "family": "thinner and thicker dipole layers between amorphous silica and largely crystalline hafnia", "design": {"dopant": "Nb", "codopant": null, "share": 50, "cations": 4}, "added_cations_1e14_per_cm2": {"Nb": 3.63}, "method": "Learned potentials made this structure. NEP89 quenched the two films, and PET-MAD relaxed them, and then, with every mass set to 25 u, melted the middle of the stack at 5000 K, held it at 3200 K for 4.5 ps, cooled it to 1400 K in 9 ps and then to 100 K, and relaxed it. r²SCAN at 500 eV (PAW, Γ point, dipole correction) then relaxed it for up to 12 steps, towards 0.12 eV/Å. Atoms tagged 0 stayed where the potentials put them, and those tagged 2 moved as one body. The undoped stacks' and crystalline oxides' values were calculated beforehand in the DFT code, with the same PAW files. A threshold shift is the vacuum step of a blank, which is the same stack with a layer of HfO₂, less this stack's. The blank's layer has as many cations as this one. What HSE06 adds to the blank is taken from a blank with eight. No cell was tested for whether bonds still join the silica to the hafnia.", "check_against_measurements": "At this dose the method failed its check. With La, Al and Y, mean shifts from the blank were 0.165 V off, where predicting no shift gives 0.166, though the three came out in the measured order. From the stack with no layer, which wasn't the check's zero, they were 0.05 V off. The measured values were interpolated or scaled from other doses, and the other elements and quantities are unchecked at this one. No measured shift was compared for Nb.", "limits": "There is no silicon channel, gate metal or fixed charge, and the layer was put at the interface by hand. The potentials have no explicit long-range electrostatics. PET-MAD's energies favour large dipoles more than r²SCAN's do, so it probably exaggerates differences between layers. The slab's free faces can set its gap. The melt's height is fixed by an assumed volume for each oxide, which the added thickness mostly repeats.", "note": "This is one small glass. Its step scatters from glass to glass by 0.6 to 1.2 V, depending on the layer, so only the mean of many is a prediction. A state's shares are as the DFT code divides it among the atoms, and another division would give other shares.", "zero_of_the_shifts": "The blank only adds HfO₂ to HfO₂, which should shift nothing, yet its vacuum step lies 0.21 ± 0.05 V from that of the stack with no layer, for an unknown cause. So the zero of these shifts is unsure by about that much, and those from the blank were mostly more negative than the measured ones.", "threshold_shift_of_all_cells_V": {"mean": -0.245, "standard_error": 0.067, "cells": 128, "mean_from_the_stack_with_no_layer": -0.032}, "r2SCAN": {"vacuum_step_hafnia_less_silica_eV": -1.329, "slab_gap_eV": 3.048, "highest_filled_state_shares": {"O": 0.94, "Si": 0.06, "Hf": 0.0, "Nb": 0.0}, "lowest_empty_state_shares": {"O": 0.33, "Si": 0.03, "Hf": 0.01, "Nb": 0.63}, "threshold_shift_V": -0.309, "largest_force_left_eV_per_angstrom": 0.074, "dopants": {"Nb": {"effective_coordination_number": 4.76, "oxygen_bond_angstrom": 1.913, "share_of_its_oxygens_on_Si": 0.44, "share_of_its_oxygens_on_Hf": 0.56}}, "Si_O_Si_bridges": 41, "oxygens_on_one_Si": 13, "O_O_bonds": 0}, "HSE06_on_that_structure": {"vacuum_step_hafnia_less_silica_eV": -1.443, "slab_gap_eV": 4.196}, "structure_from_the_learned_potentials": {"cell_angstrom": [10.5, 10.5, 28.0], "elements": "O O Si O Si O Si O O O O Si O Si O O Si O O O O O O Si O O O O Si O O O Si Si Si O O Si O O Si O Si O O Si Si O O Si O Si Si O Si Si O O O O O O O O O O O Si O O Si Si O O Hf Hf O O O Hf Hf O O O O Hf Hf O Hf O Hf Hf O O O O O O O Hf Hf O O O O O O O O O Hf Hf O O O Hf Hf O O Hf O Hf O O O O Hf O Hf Hf O Hf Hf O O O O O Hf O Hf O O O Nb O O O O O O Nb Nb Nb O O O O", "tags": "00001100111011010101000000110000100001011011001110101111010001100100101011122122111212212221211121221111211112211212122221222111222112221212122111111111111111", "positions_angstrom": [[2.664, 7.051, 7.466], [5.564, 3.476, 7.938], [6.219, 0.589, 6.967], [2.446, 10.055, 8.877], [4.295, 3.924, 11.769], [0.049, 0.01, 10.057], [6.163, 3.412, 6.437], [1.375, 8.033, 5.433], [8.737, 1.1, 13.242], [6.511, 6.443, 9.916], [9.228, 6.226, 13.021], [8.824, 4.387, 7.255], [4.844, 5.439, 11.797], [9.146, 8.642, 16.031], [7.292, 1.156, 8.08], [0.472, 5.295, 11.258], [5.41, 6.345, 5.944], [4.01, 7.049, 9.853], [6.736, 7.254, 5.634], [0.929, 8.359, 10.344], [0.376, 8.959, 7.685], [8.032, 5.595, 7.935], [9.531, 3.603, 8.495], [0.558, 3.048, 8.517], [3.46, 4.846, 8.516], [6.916, 9.828, 6.233], [8.492, 4.466, 11.289], [7.007, 9.538, 13.286], [0.179, 8.973, 6.086], [4.008, 6.889, 5.249], [3.392, 2.081, 8.538], [5.607, 4.732, 5.62], [1.199, 3.859, 11.365], [7.649, 8.38, 6.425], [3.836, 6.4, 8.393], [9.908, 4.815, 6.114], [5.872, 1.86, 5.97], [0.372, 9.534, 11.383], [5.21, 6.528, 7.542], [9.579, 9.281, 12.332], [8.531, 9.977, 13.365], [7.77, 8.082, 8.035], [5.247, 6.724, 10.878], [9.009, 6.784, 10.198], [9.162, 8.438, 5.787], [3.307, 0.58, 7.915], [7.827, 6.78, 9.042], [0.213, 8.489, 16.495], [7.067, 9.864, 10.2], [0.934, 4.253, 6.009], [2.667, 3.908, 12.014], [4.21, 3.451, 8.801], [7.489, 0.709, 9.637], [5.786, 7.537, 14.52], [0.957, 9.458, 9.1], [5.643, 8.608, 13.322], [0.987, 2.714, 5.387], [4.656, 3.317, 10.331], [1.383, 4.032, 7.538], [1.86, 5.415, 5.376], [4.829, 0.07, 7.663], [1.255, 3.095, 9.945], [8.034, 1.882, 10.584], [2.594, 0.757, 6.46], [7.766, 3.491, 6.456], [5.058, 2.938, 12.791], [0.278, 0.039, 5.58], [2.464, 6.873, 5.846], [5.565, 7.904, 11.878], [0.528, 1.597, 7.769], [9.427, 5.843, 11.473], [1.073, 1.298, 6.239], [4.487, 6.982, 19.176], [0.156, 2.837, 12.167], [0.742, 3.809, 17.291], [2.344, 8.749, 22.33], [0.873, 8.752, 20.936], [5.793, 8.707, 17.254], [8.844, 8.76, 20.729], [2.345, 1.747, 22.329], [6.964, 9.143, 18.753], [10.241, 0.142, 19.142], [9.996, 6.973, 19.155], [1.198, 0.0, 22.75], [9.931, 1.937, 16.895], [2.344, 5.245, 22.327], [10.261, 3.498, 21.214], [3.544, 1.119, 14.71], [7.598, 5.251, 22.314], [3.642, 6.998, 22.7], [5.007, 7.0, 21.224], [3.748, 1.604, 18.489], [3.641, 10.498, 22.705], [10.165, 3.549, 19.067], [9.768, 5.246, 17.042], [1.897, 7.979, 18.198], [8.844, 1.75, 20.732], [3.72, 7.442, 16.529], [0.876, 5.248, 20.931], [5.005, 10.499, 21.227], [6.164, 3.575, 16.958], [1.64, 10.027, 12.253], [5.068, 10.251, 19.166], [0.735, 6.305, 15.092], [3.59, 8.753, 20.744], [4.964, 1.912, 17.014], [0.335, 3.694, 15.267], [7.676, 3.516, 18.311], [4.319, 9.536, 13.421], [6.12, 8.751, 20.931], [5.008, 3.499, 21.224], [9.983, 1.924, 14.902], [4.854, 3.536, 19.086], [6.122, 1.748, 20.937], [2.426, 3.101, 18.164], [10.263, 7.0, 21.213], [3.7, 5.159, 18.576], [8.895, 7.003, 22.682], [6.452, 10.498, 22.749], [7.597, 8.751, 22.316], [8.848, 5.252, 20.729], [9.307, 5.409, 14.936], [1.197, 3.5, 22.751], [8.893, 0.002, 22.692], [3.594, 1.746, 20.743], [4.486, 3.868, 15.353], [3.836, 8.76, 18.243], [7.347, 5.082, 15.914], [7.599, 1.748, 22.32], [10.259, 0.002, 21.217], [3.642, 3.495, 22.7], [6.231, 6.841, 16.316], [8.907, 1.781, 18.636], [6.122, 5.251, 20.93], [6.453, 3.503, 22.745], [1.2, 6.997, 22.745], [5.183, 5.342, 17.254], [8.892, 3.501, 22.685], [0.091, 8.771, 18.541], [3.594, 5.246, 20.743], [8.598, 5.433, 18.62], [0.876, 1.751, 20.935], [6.454, 7.002, 22.743], [8.407, 7.313, 15.554], [4.983, 2.349, 14.629], [2.042, 5.468, 17.342], [7.315, 6.895, 18.305], [0.976, 0.808, 14.506], [9.029, 9.838, 14.942], [8.687, 9.054, 17.541], [2.795, 10.469, 17.951], [2.537, 10.181, 13.95], [1.843, 7.219, 16.264], [8.782, 2.839, 12.119], [7.46, 0.518, 18.585], [6.727, 2.344, 15.305], [8.735, 3.563, 13.874], [2.157, 8.694, 14.893]]}, "structure_after_r2SCAN": {"cell_angstrom": [10.5, 10.5, 28.0], "elements": "O O Si O Si O Si O O O O Si O Si O O Si O O O O O O Si O O O O Si O O O Si Si Si O O Si O O Si O Si O O Si Si O O Si O Si Si O Si Si O O O O O O O O O O O Si O O Si Si O O Hf Hf O O O Hf Hf O O O O Hf Hf O Hf O Hf Hf O O O O O O O Hf Hf O O O O O O O O O Hf Hf O O O Hf Hf O O Hf O Hf O O O O Hf O Hf Hf O Hf Hf O O O O O Hf O Hf O O O Nb O O O O O O Nb Nb Nb O O O O", "tags": "00001100111011010101000000110000100001011011001110101111010001100100101011122122111212212221211121221111211112211212122221222111222112221212122111111111111111", "positions_angstrom": [[2.664, 7.051, 7.466], [5.564, 3.476, 7.938], [6.219, 0.589, 6.967], [2.446, 10.055, 8.877], [4.289, 3.985, 11.761], [-0.033, 0.108, 9.941], [6.163, 3.412, 6.437], [1.375, 8.033, 5.433], [8.607, 1.331, 13.147], [6.544, 6.5, 9.95], [9.231, 6.41, 12.892], [8.824, 4.387, 7.255], [4.857, 5.498, 11.788], [8.981, 8.91, 15.921], [7.292, 1.156, 8.08], [0.53, 5.413, 11.177], [5.41, 6.345, 5.944], [4.01, 7.072, 9.836], [6.736, 7.254, 5.634], [0.885, 8.504, 10.411], [0.376, 8.959, 7.685], [8.032, 5.595, 7.935], [9.531, 3.603, 8.495], [0.558, 3.048, 8.517], [3.46, 4.846, 8.516], [6.916, 9.828, 6.233], [8.543, 4.649, 11.117], [6.849, 9.801, 13.186], [0.179, 8.973, 6.086], [4.008, 6.889, 5.249], [3.392, 2.081, 8.538], [5.607, 4.732, 5.62], [1.178, 3.939, 11.352], [7.649, 8.38, 6.425], [3.836, 6.4, 8.393], [9.908, 4.815, 6.114], [5.872, 1.86, 5.97], [0.261, 9.737, 11.338], [5.21, 6.528, 7.542], [9.456, 9.491, 12.271], [8.383, 10.214, 13.257], [7.77, 8.082, 8.035], [5.246, 6.79, 10.871], [9.078, 6.922, 10.096], [9.162, 8.438, 5.787], [3.307, 0.58, 7.915], [7.837, 6.798, 9.029], [0.039, 8.729, 16.381], [7.195, 9.917, 10.245], [0.934, 4.253, 6.009], [2.656, 3.967, 11.995], [4.21, 3.451, 8.801], [7.497, 0.776, 9.644], [5.626, 7.826, 14.434], [0.93, 9.512, 9.094], [5.494, 8.852, 13.2], [0.987, 2.714, 5.387], [4.646, 3.352, 10.332], [1.383, 4.032, 7.538], [1.86, 5.415, 5.376], [4.829, 0.07, 7.663], [1.229, 3.114, 9.96], [7.914, 2.041, 10.535], [2.594, 0.757, 6.46], [7.766, 3.491, 6.456], [5.073, 2.999, 12.77], [0.278, 0.039, 5.58], [2.464, 6.873, 5.846], [5.478, 8.036, 11.815], [0.528, 1.597, 7.769], [9.496, 5.994, 11.367], [1.073, 1.298, 6.239], [4.34, 7.34, 19.042], [0.06, 3.032, 12.184], [0.577, 4.116, 17.166], [2.159, 9.106, 22.202], [0.689, 9.109, 20.808], [5.638, 9.036, 17.122], [8.66, 9.117, 20.601], [2.161, 2.104, 22.201], [6.794, 9.493, 18.624], [10.065, 0.486, 19.018], [9.834, 7.332, 19.03], [1.014, 0.357, 22.622], [9.791, 2.255, 16.79], [2.16, 5.602, 22.199], [10.077, 3.855, 21.086], [3.472, 1.343, 14.671], [7.414, 5.607, 22.186], [3.458, 7.354, 22.572], [4.823, 7.356, 21.096], [3.561, 1.932, 18.373], [3.457, 10.855, 22.577], [10.026, 3.9, 18.943], [9.65, 5.594, 16.919], [1.748, 8.305, 18.073], [8.66, 2.106, 20.604], [3.568, 7.738, 16.412], [0.692, 5.604, 20.803], [4.821, 10.856, 21.098], [6.023, 3.892, 16.91], [1.476, 10.371, 12.184], [4.9, 10.587, 19.033], [0.633, 6.593, 14.951], [3.406, 9.11, 20.616], [4.791, 2.23, 16.902], [0.121, 4.008, 15.136], [7.535, 3.864, 18.254], [4.163, 9.771, 13.252], [5.936, 9.107, 20.802], [4.824, 3.855, 21.095], [9.826, 2.19, 14.795], [4.685, 3.887, 18.954], [5.938, 2.104, 20.809], [2.257, 3.403, 18.014], [10.079, 7.356, 21.084], [3.542, 5.526, 18.447], [8.711, 7.359, 22.554], [6.267, 10.854, 22.62], [7.413, 9.107, 22.187], [8.664, 5.608, 20.601], [9.168, 5.659, 14.819], [1.013, 3.856, 22.622], [8.709, 0.359, 22.564], [3.41, 2.103, 20.615], [4.517, 4.12, 15.18], [3.669, 9.098, 18.086], [7.218, 5.365, 15.863], [7.415, 2.105, 22.192], [10.075, 0.359, 21.089], [3.458, 3.852, 22.571], [6.076, 7.141, 16.221], [8.748, 2.118, 18.512], [5.938, 5.607, 20.801], [6.268, 3.86, 22.617], [1.016, 7.353, 22.617], [5.002, 5.652, 17.115], [8.708, 3.858, 22.557], [-0.051, 9.117, 18.413], [3.41, 5.602, 20.615], [8.464, 5.776, 18.484], [0.692, 2.107, 20.807], [6.269, 7.358, 22.615], [8.257, 7.587, 15.415], [4.987, 2.513, 14.644], [1.879, 5.777, 17.245], [7.157, 7.214, 18.171], [0.869, 1.141, 14.461], [8.874, 10.108, 14.84], [8.526, 9.361, 17.419], [2.609, 10.802, 17.838], [2.42, 10.49, 13.857], [1.686, 7.51, 16.138], [8.664, 3.057, 12.027], [7.302, 0.858, 18.428], [6.717, 2.549, 15.382], [8.525, 3.823, 13.739], [2.006, 9.039, 14.83]]}, "run_times": ["melt and quench of 2 cells with the learned potential PET-MAD, 64 runs (158 atoms): 1,985 to 5,702 s each on 4 vCPUs (AMD EPYC, Intel Xeon).", "r²SCAN relaxation, 128 runs (158 atoms): 85 to 743 s each on 16 vCPUs (AMD EPYC, Intel Xeon).", "HSE06 single point, 4 runs (158 atoms): 402 to 542 s each on 16 vCPUs (AMD EPYC)."]}